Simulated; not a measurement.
{"formula": "CoAl5", "space_group": "Pmma", "property": "orbital make-up of the electronic states", "method": {"name": "r²SCAN, with Löwdin's projections of the states", "program": "our DFT code", "known_error": "In our tests on 61 crystals, our DFT code and VASP agreed within 0.05 eV on a centre and 1 point on a share nine times in ten, but another choice of orbitals often changes a share by 10 to 60% of itself, and typically moves a centre by 0.1 eV, or by 0.3 for an early metal's d and 0.7 for a metal's p."}, "notes": ["Our DFT code projects the states on free atoms' orbitals, made orthogonal by Löwdin's method, and our own script averages over energy, so counts and shares are approximate.", "A shell's centre is the mean energy of the middle 80% of its filled states, over all its element's atoms, and its marks are the means around their 10% and 90% points. Its count includes its share of the bonds, so a formally empty shell has one too.", "Energies are from the Fermi level, and states are counted down to −12 eV, or −17 for Al 3p. A shell may have gaps between its marks, so its centre is a mean and needn't be a level. Weight in a distant band can pull a mark far out, and the centre too.", "Densities of states are of both spins, and are converged to about 5%, except beside narrow peaks and in dips. Those at the Fermi level are averaged over about 0.1 eV, so beside a steep edge they take in its tail.", "The rest of the states lies in shells that aren't named, such as most elements' outer s, or in no orbital, as between the atoms. Most metals' empty p shells aren't projected on, so their neighbours' counts and shares take in part of that weight.", "The remaining notes are on the crystal's structure and ground state.", "r²SCAN puts the magnetic metals Cr, Fe and Co too low in energy beside many of their compounds, so one that has been made can seem unstable, most of all where that element is among its competing phases."], "caution": "The crystal's structure or ground state is in some doubt; see the notes after the results.", "structure": {"cell": {"a": 7.74, "b": 3.785, "c": 6.291}, "sites": [["Co", "2e", 0.25, 0, 0.2097], ["Al", "2a", 0, 0, 0], ["Al", "2e", 0.25, 0, 0.5856], ["Al", "2f", 0.25, 0.5, 0.9318], ["Al", "4j", 0.066, 0.5, 0.3083]], "relaxed_in": "r²SCAN", "starting_structure": "a calculated one from the Alexandria database"}, "values": {"filled_shells": {"Co 3d": {"electrons_per_atom": 8.1, "centre_eV": -2.06, "lower_mark_eV": -3.6, "upper_mark_eV": -0.9}, "Al 3p": {"electrons_per_atom": 2.1, "centre_eV": -4.12, "lower_mark_eV": -8.5, "upper_mark_eV": -0.9}}, "states_at_the_fermi_level_per_eV_per_atom": 0.28, "mean_states_per_eV_per_atom_in_ranges_from_the_fermi_level": {"−1.5 to 0 eV": 0.53, "−0.3 to 0 eV": 0.29, "0 to 0.3 eV": 0.32, "0 to 1.5 eV": 0.37}, "shares_at_the_fermi_level_percent": {"Al 3p": 56, "Co 3d": 22, "the rest": 23}, "states_at_the_fermi_level_per_eV_per_atom_of_its_element": {"Co 3d": 0.37, "Al 3p": 0.19}}, "ground_state": {"method": "r²SCAN", "program": "our DFT code", "energy_above_hull_meV_per_atom": 79, "magnetic_order": "none"}, "notes_on_the_results": {"notes": ["Within 1.5 eV of the Fermi level the density of states, per eV and atom and averaged over about 0.1 eV, is highest (0.82) at −1.40 eV. Within 1.5 eV of the Fermi level it is lowest (0.28) at the Fermi level.", "The remaining notes are on the crystal's structure and ground state.", "Another structure of this formula, one from Alexandria in space group I4/mcm, lies 49 meV per atom below the crystal."]}, "run_times": {"this_property": ["Our DFT code, r²SCAN single point with density of states (12 atoms, 270 k-points, 1,683-point k-mesh for the density of states): 16 s on 16 vCPUs (AMD EPYC)."]}}